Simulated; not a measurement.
{"series": "A free film of monoclinic (P2₁/c) Hf0.5Zr0.5O2 with (110) faces, 8 layers of cations thick, at its crystal's own lattice, bare", "what_changes": "the cell, in which a larger one allows more reconstructions", "about": "These values are gathered from the members' own records, and the series may have further members that aren't given here. A pair of members is compared in the methods that have both. The methods disagree on it if two put it in opposite orders, each by more than any stated margin, and it's otherwise too close to tell if one is within that margin. Signs are counted likewise. A percentage is null where the mean size is within the margin. Agreement between methods doesn't show that they're right.", "quantities": [{"quantity": "the mean surface energy of its two faces, in J/m²", "methods_and_checks": ["Single points, in VASP unless another code is named, on r²SCAN+rVV10 structures that the learned potential PET-MAD searched, at 0 K with static nuclei. One-shot HSE06 is HSE06's energy and levels on r²SCAN+rVV10's orbitals, without self-consistency. r²SCAN+rVV10's bare surface energies, as means over Wulff shapes, against 17 measured on oxides, nearly all by calorimetry on powders: 28% off on average (our mark is 25%), and 7 are too large in size; the changes between them are 79% off (mark 50%), and 37 of 49 go the right way. This missed our marks. The measurements disagree too: monoclinic ZrO2 has 3.45 J/m² by its heat of solution (Radha et al., 2009), and 1.93 by that of adsorbing water (Drazin and Castro, 2015). r²SCAN+rVV10's shifts of the outer atoms, against 18 from diffraction on TiO2, Al2O3, MgO and ZnO: 64% off on average (our mark is 40%), and 12 are too large in size; 16 of 18 have the right sign. This missed our marks. A search with twice the effort, from another seed, found a lower form, by over 0.02 J/m², in 0 of 40 bare films that keep their phase. The largest gain was 0.00 J/m², or 0% of their mean surface energy. The records give the forms so found, but a film with no such start may have missed as much."], "members": [{"member": "1×1", "r²SCAN+rVV10": 1.804, "r²SCAN": 1.576, "PBEsol": 1.45, "LDA": 1.639, "one-shot HSE06": 1.443, "HSE06": 1.439}, {"member": "1×2", "r²SCAN+rVV10": 1.802, "r²SCAN": 1.574, "PBEsol": 1.449, "LDA": 1.637, "one-shot HSE06": 1.441}, {"member": "2×1", "r²SCAN+rVV10": 1.804, "r²SCAN": 1.575, "PBEsol": 1.45, "LDA": 1.639, "one-shot HSE06": 1.442}], "agreement": {"margin": 0.02, "all methods": {"on_each_member's_sign": {"agree": 3, "disagree": 0}, "on_each_pair's_order": {"agree": 0, "disagree": 0, "too_close_to_tell": 3}}, "r²SCAN against r²SCAN+rVV10": {"on_each_member's_sign": {"agree": 3, "disagree": 0}, "on_each_pair's_order": {"agree": 0, "disagree": 0, "too_close_to_tell": 3}, "mean_difference": -0.228, "mean_absolute_difference_as_percent_of_the_mean_size": 12.7, "mean_absolute_difference_in_changes_between_members_as_percent_of_their_mean_size": null}, "PBEsol against r²SCAN+rVV10": {"on_each_member's_sign": {"agree": 3, "disagree": 0}, "on_each_pair's_order": {"agree": 0, "disagree": 0, "too_close_to_tell": 3}, "mean_difference": -0.354, "mean_absolute_difference_as_percent_of_the_mean_size": 19.6, "mean_absolute_difference_in_changes_between_members_as_percent_of_their_mean_size": null}, "LDA against r²SCAN+rVV10": {"on_each_member's_sign": {"agree": 3, "disagree": 0}, "on_each_pair's_order": {"agree": 0, "disagree": 0, "too_close_to_tell": 3}, "mean_difference": -0.165, "mean_absolute_difference_as_percent_of_the_mean_size": 9.1, "mean_absolute_difference_in_changes_between_members_as_percent_of_their_mean_size": null}, "one-shot HSE06 against r²SCAN+rVV10": {"on_each_member's_sign": {"agree": 3, "disagree": 0}, "on_each_pair's_order": {"agree": 0, "disagree": 0, "too_close_to_tell": 3}, "mean_difference": -0.361, "mean_absolute_difference_as_percent_of_the_mean_size": 20.0, "mean_absolute_difference_in_changes_between_members_as_percent_of_their_mean_size": null}}}, {"quantity": "the film's energy over the compound's usual crystal, in meV per cation", "methods_and_checks": ["Single points, in VASP unless another code is named, on r²SCAN+rVV10 structures that the learned potential PET-MAD searched, at 0 K with static nuclei. One-shot HSE06 is HSE06's energy and levels on r²SCAN+rVV10's orbitals, without self-consistency. r²SCAN+rVV10's bare surface energies, as means over Wulff shapes, against 17 measured on oxides, nearly all by calorimetry on powders: 28% off on average (our mark is 25%), and 7 are too large in size; the changes between them are 79% off (mark 50%), and 37 of 49 go the right way. This missed our marks. The measurements disagree too: monoclinic ZrO2 has 3.45 J/m² by its heat of solution (Radha et al., 2009), and 1.93 by that of adsorbing water (Drazin and Castro, 2015). r²SCAN+rVV10's shifts of the outer atoms, against 18 from diffraction on TiO2, Al2O3, MgO and ZnO: 64% off on average (our mark is 40%), and 12 are too large in size; 16 of 18 have the right sign. This missed our marks. A search with twice the effort, from another seed, found a lower form, by over 0.02 J/m², in 0 of 40 bare films that keep their phase. The largest gain was 0.00 J/m², or 0% of their mean surface energy. The records give the forms so found, but a film with no such start may have missed as much."], "members": [{"member": "1×1", "r²SCAN+rVV10": 538.1, "r²SCAN": 469.9, "PBEsol": 432.4, "LDA": 488.7, "one-shot HSE06": 430.2, "HSE06": 429.0}, {"member": "1×2", "r²SCAN+rVV10": 537.6, "r²SCAN": 469.4, "PBEsol": 431.8, "LDA": 488.3, "one-shot HSE06": 429.7}, {"member": "2×1", "r²SCAN+rVV10": 538.0, "r²SCAN": 469.8, "PBEsol": 432.3, "LDA": 488.7, "one-shot HSE06": 429.9}], "agreement": {"margin": 3.0, "all methods": {"on_each_member's_sign": {"agree": 3, "disagree": 0}, "on_each_pair's_order": {"agree": 0, "disagree": 0, "too_close_to_tell": 3}}, "r²SCAN against r²SCAN+rVV10": {"on_each_member's_sign": {"agree": 3, "disagree": 0}, "on_each_pair's_order": {"agree": 0, "disagree": 0, "too_close_to_tell": 3}, "mean_difference": -68.2, "mean_absolute_difference_as_percent_of_the_mean_size": 12.7, "mean_absolute_difference_in_changes_between_members_as_percent_of_their_mean_size": null}, "PBEsol against r²SCAN+rVV10": {"on_each_member's_sign": {"agree": 3, "disagree": 0}, "on_each_pair's_order": {"agree": 0, "disagree": 0, "too_close_to_tell": 3}, "mean_difference": -106.0, "mean_absolute_difference_as_percent_of_the_mean_size": 19.7, "mean_absolute_difference_in_changes_between_members_as_percent_of_their_mean_size": null}, "LDA against r²SCAN+rVV10": {"on_each_member's_sign": {"agree": 3, "disagree": 0}, "on_each_pair's_order": {"agree": 0, "disagree": 0, "too_close_to_tell": 3}, "mean_difference": -49.3, "mean_absolute_difference_as_percent_of_the_mean_size": 9.2, "mean_absolute_difference_in_changes_between_members_as_percent_of_their_mean_size": null}, "one-shot HSE06 against r²SCAN+rVV10": {"on_each_member's_sign": {"agree": 3, "disagree": 0}, "on_each_pair's_order": {"agree": 0, "disagree": 0, "too_close_to_tell": 3}, "mean_difference": -108.0, "mean_absolute_difference_as_percent_of_the_mean_size": 20.1, "mean_absolute_difference_in_changes_between_members_as_percent_of_their_mean_size": null}}}, {"quantity": "the film's gap, in eV", "methods_and_checks": ["Single points, in VASP unless another code is named, on r²SCAN+rVV10 structures that the learned potential PET-MAD searched, at 0 K with static nuclei. One-shot HSE06 is HSE06's energy and levels on r²SCAN+rVV10's orbitals, without self-consistency. The crystals' ionisation energies in HSE06, one-shot or self-consistent, against 9 from photoemission on oxides and GaN: 7% off on average (our mark is 10%), and 3 are too large in size; the changes between them are 71% off (mark 50%), and 24 of 27 go the right way. This missed our marks. A search with twice the effort, from another seed, found a lower form, by over 0.02 J/m², in 0 of 40 bare films that keep their phase. The largest gain was 0.00 J/m², or 0% of their mean surface energy. The records give the forms so found, but a film with no such start may have missed as much. One-shot gaps are wider than self-consistent ones by 10% in TiO2, 32% in CeO2, and within 5% of them in our other compounds that had both."], "members": [{"member": "1×1", "r²SCAN+rVV10": 4.13, "one-shot HSE06": 5.23, "HSE06": 5.09}, {"member": "1×2", "r²SCAN+rVV10": 4.13, "one-shot HSE06": 5.23}, {"member": "2×1", "r²SCAN+rVV10": 4.13, "one-shot HSE06": 5.23}], "agreement": {"margin": 0.05, "all methods": {"on_each_member's_sign": {"agree": 3, "disagree": 0}, "on_each_pair's_order": {"agree": 0, "disagree": 0, "too_close_to_tell": 3}}, "one-shot HSE06 against r²SCAN+rVV10": {"on_each_member's_sign": {"agree": 3, "disagree": 0}, "on_each_pair's_order": {"agree": 0, "disagree": 0, "too_close_to_tell": 3}, "mean_difference": 1.1, "mean_absolute_difference_as_percent_of_the_mean_size": 26.6, "mean_absolute_difference_in_changes_between_members_as_percent_of_their_mean_size": null}}}, {"quantity": "the crystal's ionisation energy through the film's faces, as their mean, in eV", "methods_and_checks": ["Single points, in VASP unless another code is named, on r²SCAN+rVV10 structures that the learned potential PET-MAD searched, at 0 K with static nuclei. One-shot HSE06 is HSE06's energy and levels on r²SCAN+rVV10's orbitals, without self-consistency. The crystals' ionisation energies in HSE06, one-shot or self-consistent, against 9 from photoemission on oxides and GaN: 7% off on average (our mark is 10%), and 3 are too large in size; the changes between them are 71% off (mark 50%), and 24 of 27 go the right way. This missed our marks. A search with twice the effort, from another seed, found a lower form, by over 0.02 J/m², in 0 of 40 bare films that keep their phase. The largest gain was 0.00 J/m², or 0% of their mean surface energy. The records give the forms so found, but a film with no such start may have missed as much. One-shot gaps are wider than self-consistent ones by 10% in TiO2, 32% in CeO2, and within 5% of them in our other compounds that had both."], "members": [{"member": "1×1", "r²SCAN+rVV10": 6.13, "one-shot HSE06": 6.86, "HSE06": 6.79}, {"member": "1×2", "r²SCAN+rVV10": 6.13, "one-shot HSE06": 6.87}, {"member": "2×1", "r²SCAN+rVV10": 6.13, "one-shot HSE06": 6.86}], "agreement": {"margin": 0.05, "all methods": {"on_each_member's_sign": {"agree": 3, "disagree": 0}, "on_each_pair's_order": {"agree": 0, "disagree": 0, "too_close_to_tell": 3}}, "one-shot HSE06 against r²SCAN+rVV10": {"on_each_member's_sign": {"agree": 3, "disagree": 0}, "on_each_pair's_order": {"agree": 0, "disagree": 0, "too_close_to_tell": 3}, "mean_difference": 0.733, "mean_absolute_difference_as_percent_of_the_mean_size": 12.0, "mean_absolute_difference_in_changes_between_members_as_percent_of_their_mean_size": null}}}, {"quantity": "the mean surface stress, in N/m", "methods_and_checks": ["Single points, in VASP unless another code is named, on r²SCAN+rVV10 structures that the learned potential PET-MAD searched, at 0 K with static nuclei. One-shot HSE06 is HSE06's energy and levels on r²SCAN+rVV10's orbitals, without self-consistency. It hasn't been checked against measurements. A search with twice the effort, from another seed, found a lower form, by over 0.02 J/m², in 0 of 40 bare films that keep their phase. The largest gain was 0.00 J/m², or 0% of their mean surface energy. The records give the forms so found, but a film with no such start may have missed as much."], "members": [{"member": "1×1", "r²SCAN+rVV10": -0.49}, {"member": "1×2", "r²SCAN+rVV10": -0.48}, {"member": "2×1", "r²SCAN+rVV10": -0.48}]}]}